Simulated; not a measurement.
{"formula": "Ca2YIn2", "space_group": "Pnma", "property": "relaxed structure and formation energy", "method": {"name": "r²SCAN", "program": "dft", "known_error": "On alloys and other crystals with few anions or none in our tests, it missed measured formation enthalpies by 0.05 eV per atom and volumes by 1.5% on average. Its competing phases and elements may have used any of our builds. Put on one zero, their energies agreed within 0.13 meV per atom in nine of ten, but about one magnetic run in fifty ended in another state."}, "notes": ["A learned potential took the relaxation's first steps, and DFT finished it. No distortion of lower symmetry was looked for, except any that an order of spins or orbitals brings, so the crystal may be unstable against one.", "The hull is built from a list of measured and predicted phases of these elements, in the same method. Most of those were relaxed by a learned potential and then loosely by DFT, which in a few left the potential's cell as it was.", "In our tests the cohesive energies of 22 transition metals missed by 0.4 eV per atom on average, and a compound carries its elements' errors in proportion.", "The states at the Fermi level are averaged over about 0.1 eV.", "A label such as Ca1 counts that element's sites, in the structure's order.", "The formation energy is relative to fcc Ca, hcp Y (ferromagnetic in r²SCAN, unlike the real metal; the moments lower that metal by about 40 meV per Y atom) and tetragonal In.", "Our list of phases has no other structure of this formula, so none was compared."], "structure": {"cell": {"a": 6.773, "b": 5.306, "c": 16.205}, "sites": [["Ca", "4c", 0.0318, 0.25, 0.1452], ["Ca", "4c", 0.1822, 0.25, 0.7301], ["Y", "4c", 0.3493, 0.25, 0.9534], ["In", "4c", 0.0525, 0.25, 0.3477], ["In", "4c", 0.3639, 0.25, 0.5432]], "relaxed_in": "r²SCAN", "before_relaxation": {"source": "a calculated one from the Alexandria database", "space_group": "Pnma", "cell": {"a": 6.768, "b": 5.354, "c": 16.196}, "sites": [["Ca", "4c", 0.0349, 0.25, 0.1455], ["Ca", "4c", 0.1781, 0.25, 0.7309], ["Y", "4c", 0.3475, 0.25, 0.9533], ["In", "4c", 0.0533, 0.25, 0.3491], ["In", "4c", 0.359, 0.25, 0.5428]]}}, "values": {"formation_energy_eV_per_atom": -0.5, "energy_above_hull_meV_per_atom": 42, "cohesive_energy_eV_per_atom": 3.12, "band_gap_eV": 0.0, "states_at_fermi_level_per_eV_per_atom": 0.55, "unenhanced_sommerfeld_coefficient_mJ_per_K2_per_mol_of_atoms": 1.3, "density_g_per_cm3": 4.55, "volume_Å3_per_atom": 29.12, "magnetic_order": "none", "dimensions_of_bonding": 3, "is_polar": false, "nearest_neighbours_Å": {"Ca–In": 3.2, "Y–In": 3.23}, "neighbours": {"Ca1": "6 In at 3.20 to 3.53 Å, 4 Ca (2 at 3.56 and 2 at 3.64 Å) and 1 Y at 3.78 Å", "Ca2": "5 In (1 at 3.27, 2 at 3.34 and 2 at 3.73 Å), 6 Ca (2 at 3.45, 2 at 3.56 and 2 at 3.64 Å) and 2 Y at 3.73 and 3.79 Å", "Y": "7 In at 3.23 to 3.51 Å, 2 Y at 3.67 Å and 3 Ca (1 at 3.73, 1 at 3.78 and 1 at 3.79 Å)", "In1": "3 Y (2 at 3.23 and 1 at 3.51 Å) and 7 Ca at 3.25 to 3.73 Å", "In2": "4 Ca (2 at 3.20, 1 at 3.26 and 1 at 3.27 Å), 4 Y (1 at 3.29, 2 at 3.35 and 1 at 3.49 Å) and 2 In at 3.52 Å"}, "lowest_mixture_of_other_formulas": [{"formula": "CaYIn", "space_group": "P6_3/mmc", "share_of_atoms": 0.6, "formation_energy_eV_per_atom": -0.513, "structure_is_from": "OQMD"}, {"formula": "CaIn", "space_group": "I4/mmm", "share_of_atoms": 0.4, "formation_energy_eV_per_atom": -0.586, "structure_is_from": "the Materials Project"}], "energy_above_that_mixture_meV_per_atom": 42}, "notes_on_the_results": {"notes": ["No lower state came from starting with parallel or opposed spins."]}, "run_times": {"relaxation_and_ground_state": ["The learned potential PET-MAD, first guess at the structure, which DFT may not use (20 atoms): 12 s on 4 vCPUs (AMD EPYC).", "r²SCAN single point, 2 runs (20 atoms): 23 s (64 k-points, light settings) and 76 s (18 k-points, spin-polarised) on 4 vCPUs.", "r²SCAN single point, 8 runs: from 15 s (20 atoms, 180 k-points) to 40 s (40 atoms, 32 k-points, spin-polarised, light settings) on 16 vCPUs, summing to 3.4 min.", "r²SCAN relaxation (20 atoms, 72 k-points, 6 steps): 28 s on 16 vCPUs (AMD EPYC).", "r²SCAN single point with band energies (20 atoms, 80 k-points, bands at 110 k-points): 34 s on 16 vCPUs (AMD EPYC).", "Together these used 78 vCPU-minutes."]}}